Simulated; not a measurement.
{"formula": "EuOsRhSi2", "space_group": "I-4m2", "property": "magnetic ground state among collinear orders", "method": {"name": "r²SCAN", "program": "dft", "known_error": "On compounds whose moments are Eu's in our tests, it told rightly whether a magnet has a net moment or is an antiferromagnet in 40 of 65, gave a net moment to 25 of the 51 antiferromagnets, and gave moments to all 6 that have no magnetic order. Its competing phases and elements may have used any of our builds. Put on one zero, their energies agreed within 0.13 meV per atom in nine of ten, but about one magnetic run in fifty ended in another state."}, "notes": ["The moments are spins alone, and a site's is that within a sphere whose radius is about 0.4 of its atom's shortest bond.", "The values with spin–orbit coupling rest on a further run, with no atom moved and the spins started along c. All the others leave it out.", "The polarisation is averaged over about 0.1 eV.", "Eu's filled 4f levels lie too high, and can add states of one spin at the Fermi level, so the polarisation may be far too large.", "r²SCAN puts Eu's filled 4f levels too high, which narrows the gap of a compound of divalent Eu or closes it, and its volume can be 5% too small. It also binds trivalent Eu too weakly, by about 0.6 eV for each Eu atom beyond its usual error, in our test against measurement.", "r²SCAN can choose the wrong magnetic order in a metal."], "caution": "Some of these results are doubtful; see the notes after them.", "structure": {"cell": {"a": 4.153, "c": 10.015}, "sites": [["Eu", "2a", 0, 0, 0], ["Os", "2c", 0, 0.5, 0.25], ["Rh", "2d", 0, 0.5, 0.75], ["Si", "4e", 0, 0, 0.3666]], "relaxed_in": "r²SCAN", "starting_structure": "a guess, made by putting other elements into another crystal's structure, and relaxing or resizing it with learned potentials"}, "values": {"magnetic_order": "ferromagnetic", "kind_of_order_is_decided_in_this_method": true, "net_moment_μB_per_formula_unit": 6.84, "magnetisation_T": 0.92, "site_moments_μB": {"Eu": 6.68, "Os": -0.04}, "spin_polarisation_at_fermi_level_percent": 40, "with_spin_orbit": {"sizes_of_spin_moments_μB": {"Eu": 6.64}, "net_spin_moment_μB_per_formula_unit": 6.77}, "without_it_on_the_same_k_points": {"sizes_of_spin_moments_μB": {"Eu": 6.68}, "net_spin_moment_μB_per_formula_unit": 6.8}, "list_of_orders": [{"order": "parallel spins", "energy_meV_per_magnetic_atom": 0}, {"order": "spins opposed in half of the Eu–Eu pairs at 4.15 Å and half at 5.81 Å", "energy_meV_per_magnetic_atom": 7.8}, {"order": "spins opposed in 3/4 of the Eu–Eu pairs at 4.15 Å and half at 5.81 Å", "energy_meV_per_magnetic_atom": 8.9}, {"order": "spins opposed in all of the Eu–Eu pairs at 4.15 Å and half at 5.81 Å", "energy_meV_per_magnetic_atom": 10.6}]}, "ground_state": {"method": "r²SCAN", "program": "dft", "energy_above_hull_meV_per_atom": 0}, "notes_on_the_results": {"notes": ["By their coarse meshes of k-points, the list's energies can be several meV off.", "This is the lowest state found from five collinear starts. The list's distances and energies, per Eu, are from rougher runs with fewer k-points, on the structure relaxed from parallel spins. With the full k-points, and relaxed only where that promised a gain, the best other state lies 6.5 meV per Eu higher. The list leaves out further states, from +25 up."]}}